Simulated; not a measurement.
{"material": "amorphous SiO₂/largely crystalline HfO₂ with an oxide layer of Sn", "family": "dipole layers between amorphous silica and largely crystalline hafnia", "design": {"dopant": "Sn", "codopant": null, "share": 50}, "added_cations_1e14_per_cm2": {"Sn": 7.26}, "method": "Learned potentials made this structure. NEP89 quenched the two films, and PET-MAD relaxed them, and then, with every mass set to 25 u, melted the middle of the stack at 5000 K, held it at 3200 K for 4.5 ps, cooled it to 1400 K in 9 ps and then to 100 K, and relaxed it. r²SCAN at 500 eV (PAW, Γ point, dipole correction) then relaxed it for up to 12 steps, towards 0.12 eV/Å. Atoms tagged 0 stayed where the potentials put them, and those tagged 2 moved as one body. The undoped stacks' and crystalline oxides' values were calculated beforehand in the DFT code, with the same PAW files. A threshold shift is the vacuum step of a blank, which is the same stack with a layer of HfO₂, less this stack's.", "check_against_measurements": "This method missed its check: for six elements, differences between mean shifts were 0.32 V off, where 0.25 was allowed and predicting no change gives 0.44. That supports a large change's direction, and not its size. The other quantities are unchecked. No measured shift was compared for Sn.", "limits": "There is no silicon channel, gate metal or fixed charge, and the layer was put at the interface by hand. The potentials have no explicit long-range electrostatics. PET-MAD's energies favour large dipoles more than r²SCAN's do, so it probably exaggerates differences between layers. The slab's free faces can set its gap. The melt's height is fixed by an assumed volume for each oxide, which the added thickness mostly repeats.", "note": "This is one small glass. Its step scatters from glass to glass by 0.6 to 1.2 V, depending on the layer, so only the mean of many is a prediction. A state's shares are as the DFT code divides it among the atoms, and another division would give other shares.", "zero_of_the_shifts": "The blank only adds HfO₂ to HfO₂, which should shift nothing, yet its vacuum step lies 0.26 ± 0.05 V from that of the stack with no layer, for an unknown cause. So the zero of these shifts is unsure by about that much, and those from the blank were mostly more negative than the measured ones. This layer's mean shift is negative from the blank and positive from the stack with no layer, so the calculation doesn't show which way it moves a threshold.", "threshold_shift_of_all_cells_V": {"mean": -0.005, "standard_error": 0.066, "cells": 121, "mean_from_the_stack_with_no_layer": 0.246}, "r2SCAN": {"vacuum_step_hafnia_less_silica_eV": -2.562, "slab_gap_eV": 2.931, "highest_filled_state_shares": {"Si": 0.02, "O": 0.96, "Hf": 0.0, "Sn": 0.02}, "lowest_empty_state_shares": {"Si": 0.01, "O": 0.56, "Hf": 0.05, "Sn": 0.38}, "threshold_shift_V": 1.088, "largest_force_left_eV_per_angstrom": 0.113, "dopants": {"Sn": {"effective_coordination_number": 4.31, "oxygen_bond_angstrom": 1.977, "share_of_its_oxygens_on_Si": 0.43, "share_of_its_oxygens_on_Hf": 0.5}}, "Si_O_Si_bridges": 41, "oxygens_on_one_Si": 14, "O_O_bonds": 0}, "structure_from_the_learned_potentials": {"cell_angstrom": [10.5, 10.5, 29.0], "elements": "Si Si O O O O O Si O O Si O O O Si O O O Si O O Si Si O O O O Si O O O O Si O Si O Si O Si O O O O O Si O Si Si Si O O Si Si O O O O O O Si O O O O O Si O Si Si O Si O O O O Hf O Hf Hf Hf O O O O O O Hf Hf Hf O O O Hf Hf Hf O O O O O Hf O O O O Hf Hf O O Hf O Hf O O O Hf Hf O O O Hf Hf O O Hf O Hf Hf O Hf O Hf O O O O O O O O O O O O O O O Sn Sn Sn O Sn Sn O O O O O O Sn Sn Sn O O O O O O", "tags": "000111010100000011001001000110110001111011011111100000000101101100010110222122122112112112122112112122221111222212121212121111222122111111112222111111111111111111111111", "positions_angstrom": [[7.484, 8.54, 6.006], [7.099, 0.85, 5.995], [1.597, 6.34, 5.664], [3.646, 1.602, 10.174], [9.472, 2.69, 11.172], [7.884, 8.075, 10.246], [4.735, 9.194, 8.673], [1.423, 8.872, 11.176], [6.748, 2.186, 5.128], [8.624, 10.4, 11.133], [2.865, 2.581, 6.131], [6.34, 3.605, 7.239], [8.898, 7.745, 6.053], [1.711, 3.65, 5.694], [1.023, 4.974, 6.306], [5.766, 0.5, 6.895], [4.757, 4.119, 12.555], [7.665, 4.427, 12.249], [5.43, 6.338, 5.77], [4.28, 2.982, 5.491], [6.965, 1.814, 11.601], [6.027, 9.98, 8.145], [9.657, 0.68, 7.825], [9.894, 4.599, 9.494], [5.428, 6.012, 7.385], [2.886, 7.628, 7.621], [1.308, 4.886, 7.908], [3.265, 4.04, 13.202], [1.342, 6.142, 10.29], [9.919, 5.189, 6.114], [6.627, 0.308, 9.413], [10.321, 5.709, 12.412], [6.574, 5.019, 8.022], [10.076, 2.051, 8.619], [5.82, 3.424, 5.698], [2.492, 2.649, 12.937], [7.049, 0.298, 10.99], [3.445, 4.062, 14.819], [1.264, 6.196, 11.941], [6.456, 7.503, 5.34], [1.474, 2.985, 10.018], [6.248, 9.522, 11.679], [7.07, 8.876, 7.554], [1.701, 7.732, 12.297], [8.148, 2.869, 12.13], [6.633, 4.725, 9.582], [6.743, 7.936, 11.453], [8.903, 3.088, 15.05], [9.087, 9.184, 10.158], [3.097, 2.569, 7.731], [2.08, 8.963, 5.535], [1.762, 10.338, 6.365], [2.645, 7.499, 6.016], [8.332, 1.097, 7.015], [2.472, 10.2, 7.809], [7.482, 9.965, 5.195], [10.321, 6.966, 8.065], [2.554, 8.774, 10.02], [4.007, 6.961, 5.327], [0.464, 5.732, 9.007], [1.398, 10.389, 11.715], [2.395, 1.121, 5.61], [9.396, 9.884, 8.741], [3.824, 4.235, 9.745], [0.201, 0.15, 6.695], [9.241, 6.435, 6.943], [7.943, 5.784, 7.635], [10.339, 3.069, 9.852], [3.154, 8.936, 8.543], [10.444, 8.503, 10.646], [3.0, 2.898, 9.355], [5.884, 4.93, 5.042], [5.621, 4.209, 21.941], [5.624, 7.71, 21.935], [8.149, 0.716, 22.136], [0.084, 7.855, 19.816], [8.146, 7.714, 22.132], [4.365, 0.71, 23.519], [5.567, 0.787, 19.763], [9.614, 4.212, 23.53], [2.895, 7.706, 22.126], [2.449, 1.484, 16.32], [6.824, 5.941, 20.3], [0.374, 0.722, 21.937], [4.266, 2.53, 20.038], [1.509, 5.933, 20.312], [4.366, 4.208, 23.524], [8.148, 2.635, 18.528], [2.507, 9.448, 18.06], [5.655, 2.462, 23.898], [9.572, 7.308, 14.64], [0.37, 4.21, 21.948], [9.615, 7.713, 23.519], [8.147, 5.938, 18.595], [0.209, 4.21, 19.831], [3.215, 2.456, 23.953], [1.599, 9.445, 20.187], [9.468, 2.53, 20.136], [0.406, 9.464, 23.882], [6.854, 4.303, 18.292], [1.783, 9.46, 22.414], [0.372, 7.708, 21.937], [2.899, 0.713, 22.128], [3.216, 9.458, 23.94], [9.507, 6.065, 20.06], [0.024, 0.715, 19.871], [5.465, 4.158, 19.759], [4.289, 5.836, 19.776], [8.465, 5.968, 23.952], [9.618, 0.714, 23.522], [5.625, 0.72, 21.939], [1.779, 2.46, 22.427], [9.315, 7.491, 17.869], [5.654, 9.461, 23.886], [10.386, 2.562, 15.436], [7.031, 5.962, 22.424], [2.857, 2.329, 18.589], [8.146, 4.213, 22.144], [1.419, 0.763, 18.358], [3.216, 5.963, 23.95], [5.539, 7.602, 19.856], [7.033, 9.464, 22.422], [1.544, 2.461, 20.247], [3.583, 6.301, 16.9], [5.229, 7.844, 16.662], [6.812, 2.49, 20.233], [4.363, 7.707, 23.514], [1.778, 5.957, 22.426], [8.467, 9.463, 23.95], [0.347, 0.985, 16.509], [0.405, 5.964, 23.898], [7.031, 2.464, 22.429], [3.92, 0.456, 18.653], [5.827, 6.194, 15.624], [6.318, 9.456, 20.248], [9.571, 1.241, 18.024], [6.528, 7.244, 18.136], [8.698, 4.68, 14.98], [6.806, 1.0, 18.168], [9.514, 9.507, 19.883], [8.467, 2.462, 23.958], [5.654, 5.961, 23.891], [0.407, 2.46, 23.901], [2.895, 4.209, 22.141], [7.938, 2.474, 16.271], [6.519, 9.178, 16.06], [2.422, 5.277, 12.6], [2.647, 5.995, 18.622], [2.928, 1.062, 11.912], [8.655, 5.933, 13.423], [1.507, 7.63, 18.313], [4.629, 4.747, 16.163], [5.262, 5.014, 10.904], [8.49, 2.36, 13.651], [0.881, 9.469, 16.533], [1.747, 4.176, 18.376], [5.49, 6.974, 11.037], [9.378, 4.298, 18.237], [3.691, 9.3, 16.282], [3.82, 0.531, 15.243], [9.655, 8.438, 16.146], [7.138, 0.552, 16.203], [7.432, 7.333, 12.783], [5.512, 1.447, 15.512], [3.774, 0.055, 13.369], [4.352, 3.673, 17.817], [9.049, 10.361, 15.818], [4.149, 8.266, 18.592]]}, "structure_after_r2SCAN": {"cell_angstrom": [10.5, 10.5, 29.0], "elements": "Si Si O O O O O Si O O Si O O O Si O O O Si O O Si Si O O O O Si O O O O Si O Si O Si O Si O O O O O Si O Si Si Si O O Si Si O O O O O O Si O O O O O Si O Si Si O Si O O O O Hf O Hf Hf Hf O O O O O O Hf Hf Hf O O O Hf Hf Hf O O O O O Hf O O O O Hf Hf O O Hf O Hf O O O Hf Hf O O O Hf Hf O O Hf O Hf Hf O Hf O Hf O O O O O O O O O O O O O O O Sn Sn Sn O Sn Sn O O O O O O Sn Sn Sn O O O O O O", "tags": "000111010100000011001001000110110001111011011111100000000101101100010110222122122112112112122112112122221111222212121212121111222122111111112222111111111111111111111111", "positions_angstrom": [[7.484, 8.54, 6.006], [7.099, 0.85, 5.995], [1.597, 6.34, 5.664], [3.688, 1.666, 10.115], [9.469, 2.682, 11.131], [7.851, 8.088, 10.209], [4.735, 9.194, 8.673], [1.389, 8.888, 11.16], [6.748, 2.186, 5.128], [8.599, 10.388, 11.143], [2.865, 2.581, 6.131], [6.34, 3.605, 7.239], [8.898, 7.745, 6.053], [1.711, 3.65, 5.694], [1.023, 4.974, 6.306], [5.766, 0.5, 6.895], [4.746, 4.113, 12.46], [7.66, 4.439, 12.185], [5.43, 6.338, 5.77], [4.28, 2.982, 5.491], [6.952, 1.827, 11.567], [6.027, 9.98, 8.145], [9.657, 0.68, 7.825], [9.912, 4.614, 9.5], [5.428, 6.012, 7.385], [2.886, 7.628, 7.621], [1.308, 4.886, 7.908], [3.258, 4.047, 13.12], [1.376, 6.172, 10.258], [9.919, 5.189, 6.114], [6.632, 0.314, 9.401], [10.331, 5.685, 12.324], [6.574, 5.019, 8.022], [10.076, 2.051, 8.619], [5.82, 3.424, 5.698], [2.446, 2.677, 12.865], [7.031, 0.307, 10.976], [3.51, 4.034, 14.728], [1.272, 6.216, 11.901], [6.456, 7.503, 5.34], [1.479, 2.96, 10.026], [6.221, 9.537, 11.656], [7.07, 8.876, 7.554], [1.676, 7.755, 12.286], [8.135, 2.885, 12.054], [6.617, 4.718, 9.584], [6.699, 7.961, 11.398], [9.007, 3.161, 14.896], [9.063, 9.187, 10.151], [3.097, 2.569, 7.731], [2.08, 8.963, 5.535], [1.762, 10.338, 6.365], [2.645, 7.499, 6.016], [8.332, 1.097, 7.015], [2.472, 10.2, 7.809], [7.482, 9.965, 5.195], [10.321, 6.966, 8.065], [2.541, 8.814, 10.025], [4.007, 6.961, 5.327], [0.473, 5.746, 8.998], [1.319, 10.412, 11.703], [2.395, 1.121, 5.61], [9.398, 9.894, 8.749], [3.758, 4.315, 9.693], [0.201, 0.15, 6.695], [9.241, 6.435, 6.943], [7.943, 5.784, 7.635], [10.344, 3.078, 9.831], [3.154, 8.936, 8.543], [10.413, 8.492, 10.644], [2.994, 2.942, 9.314], [5.884, 4.93, 5.042], [5.775, 4.293, 21.653], [5.777, 7.794, 21.646], [8.303, 0.8, 21.847], [0.248, 7.931, 19.526], [8.3, 7.798, 21.844], [4.519, 0.793, 23.23], [5.726, 0.86, 19.483], [9.768, 4.296, 23.242], [3.049, 7.79, 21.837], [2.61, 1.475, 16.055], [6.997, 6.029, 20.01], [0.528, 0.806, 21.649], [4.425, 2.601, 19.773], [1.677, 6.022, 20.027], [4.52, 4.291, 23.236], [8.308, 2.694, 18.275], [2.687, 9.531, 17.735], [5.808, 2.545, 23.61], [9.618, 7.376, 14.408], [0.524, 4.294, 21.659], [9.769, 7.796, 23.231], [8.322, 6.004, 18.307], [0.37, 4.279, 19.545], [3.369, 2.539, 23.665], [1.743, 9.53, 19.91], [9.637, 2.604, 19.874], [0.56, 9.548, 23.593], [7.016, 4.382, 18.018], [1.937, 9.544, 22.126], [0.526, 7.792, 21.648], [3.053, 0.796, 21.84], [3.37, 9.541, 23.651], [9.679, 6.134, 19.773], [0.193, 0.773, 19.591], [5.621, 4.233, 19.475], [4.457, 5.922, 19.486], [8.619, 6.051, 23.664], [9.772, 0.797, 23.234], [5.779, 0.804, 21.651], [1.933, 2.544, 22.139], [9.497, 7.574, 17.611], [5.808, 9.544, 23.598], [10.506, 2.663, 15.242], [7.185, 6.046, 22.136], [3.026, 2.395, 18.324], [8.3, 4.297, 21.856], [1.584, 0.834, 18.082], [3.37, 6.046, 23.662], [5.723, 7.686, 19.55], [7.187, 9.548, 22.134], [1.709, 2.534, 19.967], [3.772, 6.343, 16.637], [5.406, 7.895, 16.36], [6.966, 2.568, 19.952], [4.517, 7.791, 23.226], [1.932, 6.041, 22.138], [8.621, 9.547, 23.662], [0.496, 1.049, 16.24], [0.559, 6.048, 23.61], [7.184, 2.547, 22.141], [4.083, 0.521, 18.386], [5.985, 6.232, 15.316], [6.483, 9.534, 19.968], [9.734, 1.291, 17.771], [6.703, 7.305, 17.831], [8.76, 4.744, 14.857], [6.966, 1.039, 17.906], [9.671, 9.574, 19.617], [8.621, 2.546, 23.67], [5.808, 6.045, 23.602], [0.56, 2.543, 23.613], [3.049, 4.292, 21.853], [8.055, 2.536, 16.106], [6.707, 9.24, 15.799], [2.436, 5.321, 12.581], [2.814, 6.074, 18.341], [2.825, 1.13, 11.76], [8.645, 5.955, 13.28], [1.703, 7.716, 18.036], [4.818, 4.785, 15.907], [5.201, 5.067, 10.83], [8.522, 2.376, 13.562], [1.025, 9.526, 16.253], [1.926, 4.256, 18.11], [5.431, 7.016, 10.985], [9.544, 4.356, 17.967], [3.864, 9.349, 15.979], [3.977, 0.581, 14.949], [9.795, 8.522, 15.882], [7.291, 0.619, 15.932], [7.38, 7.34, 12.725], [5.668, 1.489, 15.224], [3.86, 0.125, 13.087], [4.539, 3.718, 17.56], [9.201, 10.442, 15.557], [4.336, 8.346, 18.283]]}, "run_times": ["melt and quench of 2 cells with the learned potential PET-MAD, 64 runs (168 atoms): 2,210 to 6,397 s each on 4 vCPUs (AMD EPYC, Intel Xeon).", "r²SCAN relaxation, 126 runs (168 atoms): 108 to 1,826 s each on 16 vCPUs (AMD EPYC, Intel Xeon).", "HSE06 single point, 4 runs (168 atoms): 455 to 894 s each on 16 vCPUs (AMD EPYC, Intel Xeon)."]}